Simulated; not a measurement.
{"formula": "Mo5CrGa2", "space_group": "P-4m2", "property": "optical response and colour of a metal", "method": {"name": "r²SCAN", "program": "dft", "known_error": "In our tests on 21 metals, its reflectance near 633 nm missed the measured one by 4 percentage points in the median, but by 19 to 28 in copper, TiN and AuAl₂, and in an earlier test by 38 in VN."}, "notes": ["The spectrum is that of independent particles, without local fields or spin–orbit coupling. The free electrons' damping isn't calculated, but taken as 0.1 eV. The transitions between bands are smeared by 0.1 eV, and their lifetimes, which would smooth peaks and dips, are left out.", "A reflectance is a flat surface's at normal incidence, and the colour is that of its mirror reflection in daylight. They and ε are means over polarisations. The film is free-standing and has that mean ε, and the sunlight is AM1.5G. The sphere is far smaller than the wavelength, and a value for a range is a mean over photon energy. The dip is the lowest clear local minimum from 390 to 750 nm, and its place is only rough.", "These are the figures of the magnetic order that is given, and can change much with that order. The plasma energy and colour can be far off if the moments are false.", "The lowest plasmon is taken as the first energy at which ε₁ rises through zero with an ε₂ under 2, or under 5 if that zero is sharp. The strongest peak of energy loss can lie far higher. Over 8 eV ε₁ often grazes zero, so the plasmon can be many eV wide, and another zero could have counted. Its energy hasn't been tested against measurement.", "The remaining notes are on the crystal's structure and ground state.", "r²SCAN puts the magnetic metals Cr, Fe and Co too low in energy beside many of their compounds, so one that has been made can seem unstable, most of all where that element is among its competing phases.", "r²SCAN can give a metal moments that are too large, or that the real one lacks, and can choose the wrong order."], "structure": {"cell": {"a": 4.918, "c": 4.862}, "sites": [["Mo", "1a", 0, 0, 0], ["Mo", "4k", 0.2487, 0.5, 0.2462], ["Cr", "1d", 0, 0, 0.5], ["Ga", "2g", 0, 0.5, 0.7414]], "relaxed_in": "r²SCAN", "starting_structure": "a calculated one from the Open Quantum Materials Database"}, "values": {"unscreened_plasma_energy_of_free_electrons_eV": 3.75, "least_unscreened_plasma_energy_over_polarisations_eV": 3.58, "polarisation_of_plasmon_and_onset": "none, as they are those of the mean ε", "lowest_plasmon_eV": 21.63, "interband_onset_eV": null, "reflectance_percent": {"450 nm": 57, "550 nm": 60, "633 nm": 62, "650 nm": 62}, "permittivity_at_633_nm": {"ε1": 2.5, "ε2": 36}, "dip_in_reflectance": {"wavelength_nm": 400, "reflectance_percent": 56}, "interband_ε2": {"0.5 eV": 94, "0.75 eV": 61, "1 eV": 47, "1.25 eV": 39, "1.5 eV": 39, "2 eV": 35, "3 eV": 24, "5 eV": 11}, "colour_CIELAB": {"L*": 82, "a*": 0, "b*": 3, "C*": 3}, "sunlight_absorbed_by_an_opaque_piece_percent": 38, "daylight_through_a_10_nm_film_percent": 13, "width_of_hyperbolic_range_eV": 0.0, "absorption_of_a_small_sphere_in_water_um2_per_um3": {"400 to 700 nm": 9.2, "700 to 1350 nm": 3.3}, "mean_interband_ε2_from_800_to_2500_nm": 52}, "ground_state": {"method": "r²SCAN", "program": "dft", "energy_above_hull_meV_per_atom": 59, "magnetic_order": "ferromagnetic"}, "notes_on_the_results": {"notes": ["The free electrons' plasma energy is 3.75 eV (3.8 across c and 3.6 along c). The mean ε₁ first rises through zero at 0.88 eV, but with an ε₂ of 55 that is too damped to count as a plasmon. The lowest zero that is sharp, or has little loss, is the plasmon at 21.63 eV.", "The mean ε₂ of the transitions between bands is already over 1 at 0.3 eV, the lowest energy that is looked at, so no onset is given. A clear window, in which it stays under 1 just above the plasmon, is looked for only where the plasmon lies under 5 eV.", "The absorption of a small sphere of it in water has no strong, clear peak between 0.5 and 5 eV, but rises to 42 μm² per μm³ by 5 eV. The sphere's plasmon needs ε₁ near −3.5 and a small ε₂.", "From 2.13 eV to 2.51 eV, ε₁ is negative for one polarisation and positive for another, and that is the widest of several such stretches. But to count as hyperbolic it has to be larger in size than ε₂ in both, and no such range is 0.05 eV wide. Within that stretch it comes nearest at 2.34 eV, where ε is −0.61 + 28i across c and 0.61 + 28i along c."]}, "run_times": {"this_property": ["r²SCAN single point with independent-particle optics (8 atoms, 768 k-points, 384-point k-mesh for the optics, 125 bands, k·p interpolation between the k-points, spin-polarised): 3.0 min on 4 vCPUs (AMD EPYC)."]}}